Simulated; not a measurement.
{"formula": "Ag6Mo10O33", "space_group": "P-1", "property": "relaxed structure and ground state", "method": {"name": "r²SCAN+D3", "program": "dft", "in_general": "The crystal is relaxed with density functional theory in a plane-wave PAW code, using r²SCAN+D3, with spin. That is r²SCAN, a meta-GGA functional, with the D3(BJ) correction for dispersion forces. DFT starts from a learned potential's guess (PET-MAD or PET-OMat) where that lies near the starting structure, and from the starting structure too where the guess goes far. A few collinear magnetic orders are tried wherever a moment survives, and the relaxation keeps the starting symmetry unless such an order lowers it. All this is at 0 K, for perfectly ordered crystals, without zero-point energy, spin–orbit coupling or a Hubbard U. D3 adds an attraction between pairs of atoms, whose strength goes by their elements and their numbers of neighbours. It is used with Becke–Johnson damping and without its three-body term. D4 has one, but its pair terms differ too, since they depend on charges and have other fitted numbers. In the binding between layers, chains or molecules, that difference outweighed the triples in about half of 38 crystals that we compared. For some elements the pairs' strength can change abruptly with the number of neighbours, which put steps of up to 75 meV per atom in the energies of their measured crystals as we scaled the cells. Such steps turned up with Cr, Mn, Fe, Co, Ni, Ge, Mo, Tc, Ru, Pd, In, Sn, W, Re, Tl and Pb, though seldom with some of them."}, "notes": ["The dispersion term of r²SCAN+D3 can change abruptly with an atom's number of neighbours. As we scaled measured crystals' cells, this put steps of up to 13 meV per atom in the energies of some with Mo. We didn't check this crystal or its elements' references for such a step. One could make its cell and energy wrong."], "values": {"volume_Å3_per_atom": 13.09, "density_g_per_cm3": 5.53, "formation_energy_eV_per_atom": -1.73, "band_gap_eV": 1.99, "least_direct_gap_eV": 2.03, "magnetic_order": "none"}, "structure": {"cell": {"a": 7.506, "b": 8.119, "c": 11.222, "alpha": 83.21, "beta": 77.37, "gamma": 74.42}, "sites": [["Ag", "2i", 0.1633, 0.4785, 0.2081], ["Ag", "2i", 0.3473, 0.0154, 0.2479], ["Ag", "2i", 0.4894, 0.4487, 0.7617], ["Mo", "2i", 0.0692, 0.7626, 0.5093], ["Mo", "2i", 0.1477, 0.2061, 0.9698], ["Mo", "2i", 0.1808, 0.0004, 0.6847], ["Mo", "2i", 0.2933, 0.7967, 0.9843], ["Mo", "2i", 0.4337, 0.2294, 0.4908], ["O", "1a", 0, 0, 0], ["O", "2i", 0.0313, 0.0116, 0.3758], ["O", "2i", 0.0394, 0.6166, 0.6296], ["O", "2i", 0.0963, 0.1742, 0.774], ["O", "2i", 0.1096, 0.6657, 0.0223], ["O", "2i", 0.1757, 0.2124, 0.1186], ["O", "2i", 0.1805, 0.6487, 0.3834], ["O", "2i", 0.1849, 0.1769, 0.5181], ["O", "2i", 0.2166, 0.8262, 0.7891], ["O", "2i", 0.253, 0.3586, 0.8882], ["O", "2i", 0.2943, 0.8238, 0.5319], ["O", "2i", 0.3279, 0.8006, 0.132], ["O", "2i", 0.3492, 0.0083, 0.9204], ["O", "2i", 0.3899, 0.3879, 0.5876], ["O", "2i", 0.4034, 0.3289, 0.3492], ["O", "2i", 0.4425, 0.0169, 0.6218], ["O", "2i", 0.4895, 0.6506, 0.9165]], "relaxed_in": "r²SCAN+D3", "starting_structure": "a calculated one from the Materials Project", "before_relaxation": {"space_group": "P-1", "cell": {"a": 7.667, "b": 8.442, "c": 11.47, "alpha": 82.43, "beta": 77.37, "gamma": 73.87}, "sites": [["Ag", "2i", 0.1618, 0.478, 0.2111], ["Ag", "2i", 0.3465, 0.0054, 0.2482], ["Ag", "2i", 0.4448, 0.4763, 0.7622], ["Mo", "2i", 0.0717, 0.7691, 0.51], ["Mo", "2i", 0.144, 0.1979, 0.9696], ["Mo", "2i", 0.1835, 0.0003, 0.6818], ["Mo", "2i", 0.2967, 0.7968, 0.9849], ["Mo", "2i", 0.4312, 0.2256, 0.4888], ["O", "1a", 0, 0, 0], ["O", "2i", 0.0312, 0.0079, 0.3786], ["O", "2i", 0.0375, 0.6272, 0.6323], ["O", "2i", 0.0976, 0.1676, 0.7729], ["O", "2i", 0.1128, 0.6703, 0.0242], ["O", "2i", 0.1725, 0.203, 0.1175], ["O", "2i", 0.1845, 0.6534, 0.3881], ["O", "2i", 0.1849, 0.1757, 0.5182], ["O", "2i", 0.2192, 0.8287, 0.7875], ["O", "2i", 0.2456, 0.3508, 0.8883], ["O", "2i", 0.2958, 0.826, 0.5342], ["O", "2i", 0.337, 0.7961, 0.1305], ["O", "2i", 0.3489, 0.0055, 0.9206], ["O", "2i", 0.39, 0.3751, 0.5887], ["O", "2i", 0.4022, 0.3348, 0.3491], ["O", "2i", 0.4461, 0.0126, 0.6207], ["O", "2i", 0.4904, 0.6521, 0.9153]]}}, "notes_on_the_results": {"notes": ["Relaxed Ag₆Mo₁₀O₃₃: space group P-1, 49 atoms in the primitive cell, 13.09 Å³ per atom, 5.53 g/cm³", "Neighbours: Ag1 has 7 O at 2.31 to 2.97 Å and 1 Ag at 2.92 Å [1 more O at 3.14 Å]. Ag2 has 5 O at 2.32 to 2.60 Å [1 more O at 3.07 Å]. Ag3 has 6 O at 2.25 to 2.63 Å and 1 Ag at 2.92 Å [distorted AgO₆ trigonal prism]. Mo1 has 6 O (2 at 1.71, 2 at 1.92 to 1.96 and 2 at 2.23 to 2.36 Å, the nearest two 107° apart) [MoO₆ octahedron, uneven bonds, angles 72 to 107°]. Mo2 and Mo3 have 6 O (4 at 1.71 to 1.97 and 2 at 2.20 to 2.37 Å) [MoO₆ octahedron, uneven bonds, angles 72 to 105°]. Mo4 has 6 O (4 at 1.71 to 1.91 and 2 at 2.35 to 2.36 Å) [MoO₆ octahedron, uneven bonds, angles 74 to 104°]. Mo5 has 6 O at 1.70 to 2.35 Å [MoO₆ octahedron, uneven bonds, angles 72 to 107°]. O1 has 4 Mo (2 at 2.20 and 2 at 2.36 Å). O2 has 3 Mo (1 at 1.89, 1 at 2.23 and 1 at 2.36 Å) and 1 Ag at 2.50 Å. O3, O10 and O14 have 1 Mo at 1.70 to 1.71 Å and 1 Ag at 2.25 to 2.38 Å (Mo–O–Ag 140 to 154°). O4 has 2 Mo at 1.72 and 2.37 Å (130° apart) and 1 Ag at 2.97 Å. O5 and O13 have 2 Mo at 1.90 to 1.93 Å (114 to 116° apart) and 1 Ag at 2.47 to 2.60 Å. O6, O7, O12 and O17 have 1 Mo at 1.71 to 1.74 Å and 2 Ag at 2.34 to 2.67 Å. O8 and O11 have 3 Mo (2 at 1.92 to 1.98 and 1 at 2.22 to 2.24 Å, the nearest two 149° apart). O9 has 2 Mo at 1.73 and 2.35 Å (132° apart). O15 has 1 Mo at 1.73 Å and 2 Ag at 2.30 and 2.62 Å. O16 has 3 Mo (1 at 1.97, 1 at 2.13 and 1 at 2.35 Å) and 1 Ag at 2.32 Å. The shortest Mo–Mo distance is 3.20 Å and Ag–Mo 3.56 Å.", "DFT ends in this structure both from the starting structure and from a learned potential's guess.", "Formation energy: −1.730 eV per atom, from fcc Ag (space group Fm-3m), bcc Mo (space group Im-3m) and O₂ molecules.", "Magnetism: no moments survive from a start with parallel spins.", "Band gap (r²SCAN+D3): 1.99 eV, indirect, from the zone-boundary point k = (0, 0.5, 0.5) to a point near k = (0.45, −0.14, 0.03). The least direct gap is 2.03 eV, at the zone-boundary point k = (0.5, 0, 0.5). Here k is in the reciprocal axes of the conventional cell."]}, "run_times": {"this_calculation": ["The learned potential PET-MAD, first guess at the structure, which DFT may not use (49 atoms): 22 s on 4 vCPUs (AMD EPYC).", "r²SCAN+D3 single point, 3 runs (49 atoms): from 19 s (18 k-points, spin-polarised) to 25 s (75 k-points) on 16 vCPUs (AMD EPYC), summing to 65 s.", "r²SCAN+D3 relaxation, 2 runs (49 atoms, 8 steps): 20 s (12 k-points) and 27 s (18 k-points) on 16 vCPUs (AMD EPYC).", "r²SCAN+D3 single point with band energies, 3 runs (49 atoms, 18 k-points): from 18 s (bands at 15 k-points) to 59 s (bands at 96 k-points) on 16 vCPUs (Intel Xeon), summing to 1.8 min.", "s-dftd3, D3 dispersion energies at several volumes (49 atoms): 1 s on 4 vCPUs (AMD EPYC).", "Together these used 61 vCPU-minutes."]}}